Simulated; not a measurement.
{"site": "a vacancy of O", "place": "6.1 Å into the amorphous SiO₂ from interface 1, amorphous Al₂O₃ under amorphous SiO₂", "stack": "amorphous Al₂O₃ on amorphous SiO₂", "model": "The clean cell has 235 atoms and is 11.0 × 11.0 Å in the plane. It repeats 11 Å of amorphous Al₂O₃ and 13 Å of amorphous SiO₂, with no vacuum. The periodic stack has 11 Å of amorphous Al₂O₃ and 13 Å of amorphous SiO₂, with two abrupt interfaces and no hydrogen. Both glasses were melted and quenched together, with walls to keep their cations from mixing, on the learned potential NEP89, and then annealed on the learned potential PET-MAD, while a restraint kept the layers from polarising along the normal. This one was chosen from 8 that r²SCAN relaxed, by their energies, gaps, built-in fields and odd coordinations. r²SCAN aged it by keeping whichever of 140 local disturbances lowered it, and relaxed its atoms and its period at a fixed area. It is one model of many possible local structures.", "method": "Plane-wave PAW DFT in our DFT code, with waves that fade out about a cutoff of 510 eV and end at 561, the one k-point (¼, ¼, ¼) and 0.01 eV of Gaussian smearing. A model of springs sketched routes for this step, with its possible partners and the sides from which they meet. PET-MAD and another learned potential followed those, and proposed 7 routes. The meta-GGA r²SCAN took a single point at each one's top, and relaxed the ends of each, with all atoms free in a fixed lattice. It ran a climbing-image nudged elastic band of five inner images on 3 of them, and the one with about the lowest top is given, with a preference for the named bonds and for low ends. The screened hybrid HSE06 then relaxed that route's ends and band again. The values in the double range-separated hybrid HISS are single points on HSE06's structures. The values in r²SCAN+rVV10 and the GGA RPBE are single points on r²SCAN's structures. The periodic images of each stage's fitted dipole are removed by this study's own model of layered dielectrics. Every functional's start, top and end were solved with a search for lower electronic states. This is one step at one site of one model, and another mechanism can be lower. The energies have no vibrations, tunnelling or temperature.", "known_errors": "Against 10 measured activation energies of H₂'s reaction with dangling bonds and of the H's loss, with zero-point terms, HSE06 was 0.35 eV off on average (16% of their size). That missed our marks, but beat predicting no change between like cases. The others' mean misses were: HISS 0.36 eV (17%), r²SCAN 0.39 eV (18%). At the Si and Ge of a channel, its barriers counted from H₂ in the gas were on average 0.33 eV too low (21%), and its energies to free an H atom 0.48 eV too high (18%). Some of the measured barriers count from H₂ dissolved in the oxide, which could move that first error by 0.1 eV (6%) either way. Those are all in Si, SiGe, SiC or SiO₂, and no other material's, passivant's or step's energy was checked. In 162 cases drawn at random, a wider search from another seed found a top over 0.1 eV lower in r²SCAN for 11, by up to 1.05 eV (65% of its barrier). In 124 cases, VASP's r²SCAN barrier on the same structures differed by 0.01 eV on average (0.9%). A site alone was relaxed once from the clean stack's structure, with no search for lower forms. ", "notes": ["The path was begun for the named step, so a more direct one between these ends can be much lower.", "In HSE06 and r²SCAN the step between the relaxed ends differs from its name, as Si146–Si158 is parted at both ends and Si158–O236 is bonded at both ends.", "In HSE06 and r²SCAN an atom over 5 Å away moves by over 0.4 Å between the ends, so the energies may include a change in the stack itself.", "In HSE06 and r²SCAN the start lies under 0.03 eV below the top, and so is hardly a minimum.", "In HSE06 and r²SCAN the top is that of the reactants' approach, and O236–H238 breaks between later images, so no rates are given."], "conventions": "The reaction energy is the end's less the start's. Each is this route's own local minimum, with the reactants or the products side by side, and their lowest form can lie well under it. Atoms keep their numbers in the clean stack, but for added ones and the site's own H, which follow those, and z runs across the layers. Each near atom is given in one periodic image, so a bond may cross the cell's edge. An IAO charge is an atom's charge in our DFT code's intrinsic atomic orbitals.", "bonds_in_HSE06": {"broken": ["O236–H238"], "formed": ["Si146–H238"]}, "reaction_energy_eV": {"HSE06": -3.44, "HISS": -3.74, "r²SCAN": -3.49, "r²SCAN+rVV10": -3.45, "RPBE": -2.94}, "agreement_of_the_functionals": {"spread_of_the_barrier": "0.01 eV, where HSE06's barrier is 0.01 eV", "all_give_the_reaction_energy_one_sign": true}, "paths": {"HSE06": {"distance_along_it_angstrom": [0.0, 0.51, 2.28, 3.98, 5.7, 7.32, 8.63], "uncorrected_energy_eV": [0.0, 0.02, -0.03, -0.04, -2.05, -3.3, -3.44], "lengths_angstrom": {"Si146–Si158": [2.77, 2.77, 2.79, 3.07, 3.72, 4.11, 4.1], "Si146–H238": [3.05, 3.06, 2.86, 2.88, 1.63, 1.45, 1.46], "Si158–O236": [2.07, 2.04, 1.86, 1.77, 1.64, 1.62, 1.6], "O236–H238": [0.96, 0.96, 0.99, 1.01, 1.64, 2.32, 2.34]}}, "r²SCAN": {"distance_along_it_angstrom": [0.0, 0.51, 2.3, 4.25, 5.91, 7.55, 9.09], "uncorrected_energy_eV": [0.0, 0.02, 0.0, 0.0, -2.23, -3.34, -3.49], "lengths_angstrom": {"Si146–Si158": [2.78, 2.77, 2.8, 3.17, 3.74, 4.09, 4.08], "Si146–H238": [3.08, 3.09, 2.87, 2.87, 1.61, 1.46, 1.46], "Si158–O236": [2.1, 2.09, 1.89, 1.77, 1.64, 1.62, 1.61], "O236–H238": [0.97, 0.97, 0.99, 1.01, 1.71, 2.31, 2.38]}}}, "hydrogen's_vibrations_in_r²SCAN": {"moving_atoms_with_all_others_held": ["H238"], "harmonic_modes_per_cm": {"start": [432, 1143, 3635], "top": [155, 1132, 3668], "end": [823, 895, 2327]}, "note": "The top's unstable mode needs atoms that are held here, so it isn't among these, and the top's zero-point term keeps a mode too many.", "zero_point_energy_to_add_eV": {"barrier": {"H": -0.016, "D": -0.011}, "reverse_barrier": {"H": 0.056, "D": 0.04}, "reaction_energy": {"H": -0.072, "D": -0.051}}}, "electrons_in_HSE06": {"gap of amorphous Al₂O₃, eV": 5.44, "start": {"iao_charges": {"O236": -0.68, "H237": 0.43, "H238": 0.43, "Si158": 1.43, "Si146": 1.33}, "localised orbitals over the valence edge of amorphous Al₂O₃": [{"eV": 1.47, "spin": "both", "filling": 1.0, "largest_shares": {"Si146": 0.31, "Si158": 0.21, "O216": 0.13, "O222": 0.08}}, {"eV": 6.81, "spin": "both", "filling": 0.0, "largest_shares": {"Si158": 0.1, "Si146": 0.07, "H237": 0.03, "O236": 0.03}}]}, "top": {"iao_charges": {"O236": -0.68, "H237": 0.44, "H238": 0.44, "Si158": 1.44, "Si146": 1.32}, "localised orbitals over the valence edge of amorphous Al₂O₃": [{"eV": 1.52, "spin": "both", "filling": 1.0, "largest_shares": {"Si146": 0.31, "Si158": 0.21, "O216": 0.12, "O222": 0.08}}, {"eV": 6.94, "spin": "both", "filling": 0.0, "largest_shares": {"Si158": 0.13, "Si146": 0.09, "H237": 0.04, "O236": 0.03}}]}, "end": {"iao_charges": {"O236": -0.86, "H237": 0.4, "H238": -0.18, "Si158": 1.83, "Si146": 1.59}, "localised orbitals over the valence edge of amorphous Al₂O₃": [{"eV": -0.06, "spin": "both", "filling": 1.0, "largest_shares": {"O236": 0.35, "H238": 0.18, "O105": 0.12, "O109": 0.06}}]}}, "ends_in_HSE06": {"start": [{"atom": "O236", "bonds_angstrom": {"H238": 0.964, "H237": 0.967, "Si158": 2.067}, "bond_angles_degrees": [109.1, 116.9, 118.6]}, {"atom": "H237", "bonds_angstrom": {"O236": 0.967}}, {"atom": "H238", "bonds_angstrom": {"O236": 0.964}}, {"atom": "Si158", "bonds_angstrom": {"O216": 1.632, "O119": 1.65, "O105": 1.753, "O236": 2.067}, "bond_angles_degrees": [81.6, 95.2, 95.3, 99.3, 111.5, 153.1]}, {"atom": "Si146", "bonds_angstrom": {"O222": 1.637, "O78": 1.644, "O109": 1.649}, "bond_angles_degrees": [98.2, 104.7, 104.8]}], "end": [{"atom": "O236", "bonds_angstrom": {"H237": 0.961, "Si158": 1.605}, "bond_angles_degrees": [124.4]}, {"atom": "H237", "bonds_angstrom": {"O236": 0.961}}, {"atom": "H238", "bonds_angstrom": {"Si146": 1.458}}, {"atom": "Si158", "bonds_angstrom": {"O236": 1.605, "O216": 1.617, "O105": 1.634, "O119": 1.641}, "bond_angles_degrees": [106.3, 107.5, 108.4, 109.2, 111.8, 113.4]}, {"atom": "Si146", "bonds_angstrom": {"H238": 1.458, "O78": 1.602, "O222": 1.62, "O109": 1.629}, "bond_angles_degrees": [105.7, 107.5, 109.5, 110.1, 110.6, 113.2]}]}, "near_atoms_in_HSE06_angstrom": {"start": {"H238": [-0.09, -0.04, 0.36], "O236": [0.67, 0.56, 0.39], "H237": [0.36, 1.45, 0.6], "O195": [-0.71, 0.95, -2.32], "Si158": [2.4, -0.07, 1.33], "O170": [1.54, -0.51, -2.41], "Si146": [1.6, -2.58, 0.45], "O109": [0.06, -3.02, 0.82], "Si133": [0.73, 0.71, -3.02], "O119": [1.8, 0.06, 2.86], "O201": [-2.2, -2.12, 1.44], "O222": [1.7, -2.73, -1.18], "O105": [2.85, 1.6, 1.05], "O130": [-0.56, 0.82, 3.67], "Si131": [1.74, -2.13, -2.68], "Si157": [0.97, 1.28, 3.55], "O187": [-2.04, 2.42, 2.29], "O88": [1.18, 2.63, 2.65], "Si152": [-1.15, -3.31, 1.81], "O104": [1.48, 2.16, -3.0], "O198": [-2.85, 0.0, 2.83], "O216": [3.93, -0.64, 1.33], "Si137": [-2.06, 1.25, 3.42], "Si160": [2.69, 2.9, 2.04], "O78": [2.38, -3.9, 1.04], "O231": [-0.7, -3.21, 3.38], "O173": [-5.13, -0.17, -0.4], "O80": [3.23, -2.3, -3.34], "Si165": [5.26, -1.21, 0.67], "O215": [4.99, -2.57, -0.15], "O117": [3.7, 2.83, 3.32], "Si138": [3.47, -5.06, 1.23]}, "top, those over 0.1 Å from the start": {"H238": [0.0, 0.0, 0.0], "H237": [0.46, 1.49, 0.29]}, "end, those over 0.1 Å from the start": {"H238": [0.92, -1.73, 0.84], "O236": [1.7, 0.37, 0.18], "H237": [1.85, -0.13, -0.63], "Si158": [2.77, 0.55, 1.36], "O170": [1.45, -0.61, -2.36], "Si146": [1.15, -3.06, 0.29], "O109": [-0.14, -3.98, 0.66], "O119": [2.0, 0.43, 2.79], "O201": [-2.16, -2.47, 1.34], "O222": [1.44, -2.98, -1.3], "O105": [3.34, 2.08, 1.23], "O130": [-0.45, 1.06, 3.68], "Si131": [1.61, -2.23, -2.72], "Si157": [1.06, 1.54, 3.53], "O187": [-2.17, 2.47, 2.33], "O88": [1.27, 2.9, 2.65], "Si152": [-1.25, -3.75, 1.8], "O198": [-2.42, -0.13, 2.54], "O216": [3.97, -0.54, 1.3], "Si137": [-1.99, 1.2, 3.32], "Si160": [2.81, 3.24, 2.22], "O78": [2.39, -3.74, 1.04], "O231": [-0.68, -3.41, 3.3], "O173": [-5.19, -0.15, -0.51], "O80": [3.13, -2.36, -3.33], "O215": [5.06, -2.53, -0.08], "O117": [3.75, 3.12, 3.52], "Si138": [3.49, -4.85, 1.34]}}, "other_routes_in_r²SCAN": ["Its top lies 0.48 eV over the given one's, and in it Si158–O236 also breaks and Si146–Si158 doesn't change as named.", "Its top lies 0.13 eV over the given one's, and in it Si146–Si158 doesn't change as named."], "run_times": ["r²SCAN relaxation in our DFT code (235 atoms): 40 s on 16 vCPUs (AMD EPYC).", "r²SCAN single point with a search for lower states in our DFT code, 4 runs (235 to 237 atoms): 67 to 350 s each on 16 vCPUs (AMD EPYC, Intel Xeon, Intel Xeon Platinum 8488C).", "sketches of the reaction's routes from a model of springs: 5 s on 2 vCPUs (AMD EPYC).", "searches for saddles and their ends with a learned potential, and not DFT (237 atoms): 113 s on one shared H100.", "r²SCAN single point in our DFT code, 7 runs (237 atoms): 30 to 76 s each on 16 vCPUs (AMD EPYC, Intel Xeon).", "r²SCAN relaxation of a reaction's end in our DFT code, 16 runs (237 atoms): 73 to 415 s each on 16 vCPUs (AMD EPYC, Intel Xeon, Intel Xeon 6975P-C).", "search of the reaction's routes with the learned potential PET-MAD (237 atoms): 1,332 s on 16 vCPUs (AMD EPYC).", "r²SCAN elastic band in our DFT code, 4 runs (237 atoms): 1,277 to 4,885 s each on 16 vCPUs (AMD EPYC 9755, Intel Xeon, Intel Xeon Platinum 8488C).", "r²SCAN relaxation of a reaction's end in our DFT code (234 atoms): 10 s on one H100.", "r²SCAN single point with a search for lower states in our DFT code (234 atoms): 12 s on one H100.", "HSE06 relaxation in our DFT code (235 atoms): 16 s on one H200.", "HSE06 single point with a search for lower states in our DFT code (235 atoms): 25 s on one H200.", "HSE06 relaxation of a reaction's end in our DFT code, 2 runs (237 atoms): 287 to 361 s each on 16 vCPUs (Intel Xeon 6975P-C).", "HSE06 elastic band in our DFT code (237 atoms): 5,255 s on 16 vCPUs (Intel Xeon 6975P-C).", "HSE06 single point with a search for lower states in our DFT code, 4 runs (234 to 237 atoms): 24 to 27 s each on one H100.", "HSE06 relaxation of a reaction's end in our DFT code (234 atoms): 14 s on one H100.", "HISS single point with a search for lower states in our DFT code, 4 runs (234 to 237 atoms): 39 to 41 s each on one H100.", "HISS single point with a search for lower states in our DFT code (235 atoms): 36 s on one H200.", "RPBE single point with a search for lower states in our DFT code, 4 runs (235 to 237 atoms): 82 to 105 s each on 16 vCPUs (AMD EPYC 9755, Intel Xeon).", "RPBE single point with a search for lower states in our DFT code (234 atoms): 9 s on one H100.", "r²SCAN+rVV10 single point with a search for lower states in our DFT code, 4 runs (235 to 237 atoms): 94 to 140 s each on 16 vCPUs (AMD EPYC, Intel Xeon).", "r²SCAN+rVV10 single point with a search for lower states in our DFT code (234 atoms): 12 s on one H100.", "r²SCAN displacements of hydrogen in our DFT code, 3 runs (237 atoms): 97 to 345 s each on 16 vCPUs (AMD EPYC, Intel Xeon)."]}